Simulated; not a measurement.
{"series": "Core levels of the products of the adsorption of NF3 on Si(100)", "what_changes": "how the surface is ended", "about": "These values are gathered from the members' own records, and the series may have further members that aren't given here. A pair of members is compared in the methods that have both. The methods disagree on it if two put it in opposite orders, each by more than any stated margin, and it's otherwise too close to tell if one is within that margin. Signs are counted likewise. A percentage is null where the mean size is within the margin. Agreement between methods doesn't show that they're right.", "quantities": [{"quantity": "F 1s binding energy from the clean face's vacuum level, in eV", "methods_and_checks": ["Plane-wave PAW DFT in VASP 6.6.1, as the difference of total energies with and without a core hole, corrected on a surface for the hole's periodic images. Each functional takes the same structure, which r²SCAN+rVV10 in our DFT code relaxed, mostly from a learned potential's proposal. Each element's binding energies are tied to one measured line, so the functionals' agreement on their size shows little, and it's their changes between members that test them. The runs have a frozen core, and on our test molecules r²SCAN's 2p shifts of Al, Si, P and S were on average 6 to 7% larger than all-electron PySCF's, by up to 0.6 eV, and some metals' were off by as large a share or more. A small shift whose initial- and final-state parts nearly cancel can be off by a larger one. A member with unlike atoms of an element gives the sort that its note names. Unless the quantity names an element, that atom can be of another element from one member to the next, as the one that binds comes first. Outside metals each face has its own zero, its vacuum level, so a change of binding energy between faces includes that of their potentials, and spectra wouldn't show it as it stands. Members can differ in their site and coverage, and their own records have the known errors."], "members": [{"member": "bare Si(100), with buckled dimers (p(2×2))", "note": "1s of F, bonded to Si of the surface; the mean of 1 at 690.48 and 2 at 691.30 in r²SCAN", "r²SCAN": 691.03, "HSE06": 690.9, "PBEsol": 690.92}, {"member": "Si(100)-(2×1), with one Cl on each dimer atom", "note": "1s of F, bonded to Si of the surface; the mean of 2 at 691.83 and 1 at 691.37 in r²SCAN", "r²SCAN": 691.67, "HSE06": 691.61, "PBEsol": 691.53}, {"member": "Si(100)-(2×1), with one F on each dimer atom", "note": "1s of F, bonded to Si of the surface", "r²SCAN": 693.09, "HSE06": 693.07, "PBEsol": 692.97}, {"member": "Si(100)-(2×1), with one H on each dimer atom", "note": "1s of F, bonded to Si of the surface", "r²SCAN": 690.96, "HSE06": 690.87, "PBEsol": 690.87}, {"member": "Si(100)-(2×1), with one NH₂ and one H on each dimer, and every NH₂ on the same side of the row", "note": "1s of F, bonded to Si of the surface", "r²SCAN": 690.3, "HSE06": 690.19, "PBEsol": 690.24}, {"member": "Si(100)-(2×1), with one OH and one H on each dimer, and every OH on the same side of the row", "note": "1s of F, bonded to 2 Si of the surface", "r²SCAN": 691.84, "HSE06": 691.74, "PBEsol": 691.65}], "agreement": {"margin": 0.1, "all methods": {"on_each_member's_sign": {"agree": 6, "disagree": 0}, "on_each_pair's_order": {"agree": 14, "disagree": 0, "too_close_to_tell": 1}}, "HSE06 against r²SCAN": {"on_each_member's_sign": {"agree": 6, "disagree": 0}, "on_each_pair's_order": {"agree": 14, "disagree": 0, "too_close_to_tell": 1}, "mean_difference": -0.085, "mean_absolute_difference_as_percent_of_the_mean_size": 0.0, "mean_absolute_difference_in_changes_between_members_as_percent_of_their_mean_size": 4.1}, "PBEsol against r²SCAN": {"on_each_member's_sign": {"agree": 6, "disagree": 0}, "on_each_pair's_order": {"agree": 14, "disagree": 0, "too_close_to_tell": 1}, "mean_difference": -0.118, "mean_absolute_difference_as_percent_of_the_mean_size": 0.0, "mean_absolute_difference_in_changes_between_members_as_percent_of_their_mean_size": 4.7}}}, {"quantity": "shift from free NF3's F bonded to N, in eV", "methods_and_checks": ["Plane-wave PAW DFT in VASP 6.6.1, as the difference of total energies with and without a core hole, corrected on a surface for the hole's periodic images. Each functional takes the same structure, which r²SCAN+rVV10 in our DFT code relaxed, mostly from a learned potential's proposal. Each element's binding energies are tied to one measured line, so the functionals' agreement on their size shows little, and it's their changes between members that test them. The runs have a frozen core, and on our test molecules r²SCAN's 2p shifts of Al, Si, P and S were on average 6 to 7% larger than all-electron PySCF's, by up to 0.6 eV, and some metals' were off by as large a share or more. A small shift whose initial- and final-state parts nearly cancel can be off by a larger one. A member with unlike atoms of an element gives the sort that its note names. Unless the quantity names an element, that atom can be of another element from one member to the next, as the one that binds comes first. Outside metals each face has its own zero, its vacuum level, so a change of binding energy between faces includes that of their potentials, and spectra wouldn't show it as it stands. Members can differ in their site and coverage, and their own records have the known errors."], "members": [{"member": "bare Si(100), with buckled dimers (p(2×2))", "note": "1s of F, bonded to Si of the surface; the mean of 1 at -4.31 and 2 at -3.50 in r²SCAN; counted from free NF3's F bonded to N", "r²SCAN": -3.77, "HSE06": -3.95, "PBEsol": -3.86}, {"member": "Si(100)-(2×1), with one Cl on each dimer atom", "note": "1s of F, bonded to Si of the surface; the mean of 2 at -2.97 and 1 at -3.43 in r²SCAN; counted from free NF3's F bonded to N", "r²SCAN": -3.12, "HSE06": -3.24, "PBEsol": -3.24}, {"member": "Si(100)-(2×1), with one F on each dimer atom", "note": "1s of F, bonded to Si of the surface; counted from free NF3's F bonded to N", "r²SCAN": -1.71, "HSE06": -1.79, "PBEsol": -1.8}, {"member": "Si(100)-(2×1), with one H on each dimer atom", "note": "1s of F, bonded to Si of the surface; counted from free NF3's F bonded to N", "r²SCAN": -3.84, "HSE06": -3.98, "PBEsol": -3.9}, {"member": "Si(100)-(2×1), with one NH₂ and one H on each dimer, and every NH₂ on the same side of the row", "note": "1s of F, bonded to Si of the surface; counted from free NF3's F bonded to N", "r²SCAN": -4.5, "HSE06": -4.66, "PBEsol": -4.53}, {"member": "Si(100)-(2×1), with one OH and one H on each dimer, and every OH on the same side of the row", "note": "1s of F, bonded to 2 Si of the surface; counted from free NF3's F bonded to N", "r²SCAN": -2.95, "HSE06": -3.11, "PBEsol": -3.12}], "agreement": {"margin": 0.1, "all methods": {"on_each_member's_sign": {"agree": 6, "disagree": 0}, "on_each_pair's_order": {"agree": 14, "disagree": 0, "too_close_to_tell": 1}}, "HSE06 against r²SCAN": {"on_each_member's_sign": {"agree": 6, "disagree": 0}, "on_each_pair's_order": {"agree": 14, "disagree": 0, "too_close_to_tell": 1}, "mean_difference": -0.14, "mean_absolute_difference_as_percent_of_the_mean_size": 4.2, "mean_absolute_difference_in_changes_between_members_as_percent_of_their_mean_size": 3.7}, "PBEsol against r²SCAN": {"on_each_member's_sign": {"agree": 6, "disagree": 0}, "on_each_pair's_order": {"agree": 14, "disagree": 0, "too_close_to_tell": 1}, "mean_difference": -0.0933, "mean_absolute_difference_as_percent_of_the_mean_size": 2.8, "mean_absolute_difference_in_changes_between_members_as_percent_of_their_mean_size": 5.1}}}, {"quantity": "N 1s binding energy from the clean face's vacuum level, in eV", "methods_and_checks": ["Plane-wave PAW DFT in VASP 6.6.1, as the difference of total energies with and without a core hole, corrected on a surface for the hole's periodic images. Each functional takes the same structure, which r²SCAN+rVV10 in our DFT code relaxed, mostly from a learned potential's proposal. Each element's binding energies are tied to one measured line, so the functionals' agreement on their size shows little, and it's their changes between members that test them. The runs have a frozen core, and on our test molecules r²SCAN's 2p shifts of Al, Si, P and S were on average 6 to 7% larger than all-electron PySCF's, by up to 0.6 eV, and some metals' were off by as large a share or more. A small shift whose initial- and final-state parts nearly cancel can be off by a larger one. A member with unlike atoms of an element gives the sort that its note names. Unless the quantity names an element, that atom can be of another element from one member to the next, as the one that binds comes first. Outside metals each face has its own zero, its vacuum level, so a change of binding energy between faces includes that of their potentials, and spectra wouldn't show it as it stands. Members can differ in their site and coverage, and their own records have the known errors."], "members": [{"member": "bare Si(100), with buckled dimers (p(2×2))", "note": "1s of N, bonded to 3 Si of the surface", "r²SCAN": 402.39, "HSE06": 402.42, "PBEsol": 402.46}, {"member": "Si(100)-(2×1), with one Cl on each dimer atom", "note": "1s of N, bonded to 2 Si of the surface", "r²SCAN": 401.29, "HSE06": 401.3, "PBEsol": 401.43}, {"member": "Si(100)-(2×1), with one F on each dimer atom", "note": "1s of N, bonded to 3 Si of the surface", "r²SCAN": 404.02, "HSE06": 404.15, "PBEsol": 404.05}, {"member": "Si(100)-(2×1), with one H on each dimer atom", "note": "1s of N in FN, bonded to F, and to 2 Si of the surface; its own record has a doubt. Its energy was slow to settle, probably as electrons drifted into a level that the hole pulls down, so every functional's value may include some or all of that transfer.", "r²SCAN": 403.74, "HSE06": 404.04, "PBEsol": 403.79}, {"member": "Si(100)-(2×1), with one NH₂ and one H on each dimer, and every NH₂ on the same side of the row", "note": "1s of N, bonded to 3 Si of the surface", "r²SCAN": 401.31, "HSE06": 401.37, "PBEsol": 401.41}, {"member": "Si(100)-(2×1), with one OH and one H on each dimer, and every OH on the same side of the row", "note": "1s of N, bonded to 3 Si of the surface", "r²SCAN": 401.48, "HSE06": 401.51, "PBEsol": 401.6}], "agreement": {"margin": 0.1, "all methods": {"on_each_member's_sign": {"agree": 6, "disagree": 0}, "on_each_pair's_order": {"agree": 14, "disagree": 0, "too_close_to_tell": 1}}, "HSE06 against r²SCAN": {"on_each_member's_sign": {"agree": 6, "disagree": 0}, "on_each_pair's_order": {"agree": 14, "disagree": 0, "too_close_to_tell": 1}, "mean_difference": 0.0933, "mean_absolute_difference_as_percent_of_the_mean_size": 0.0, "mean_absolute_difference_in_changes_between_members_as_percent_of_their_mean_size": 8.1}, "PBEsol against r²SCAN": {"on_each_member's_sign": {"agree": 6, "disagree": 0}, "on_each_pair's_order": {"agree": 14, "disagree": 0, "too_close_to_tell": 1}, "mean_difference": 0.085, "mean_absolute_difference_as_percent_of_the_mean_size": 0.0, "mean_absolute_difference_in_changes_between_members_as_percent_of_their_mean_size": 3.6}}}, {"quantity": "shift from free NF3's N bonded to 3 F, in eV", "methods_and_checks": ["Plane-wave PAW DFT in VASP 6.6.1, as the difference of total energies with and without a core hole, corrected on a surface for the hole's periodic images. Each functional takes the same structure, which r²SCAN+rVV10 in our DFT code relaxed, mostly from a learned potential's proposal. Each element's binding energies are tied to one measured line, so the functionals' agreement on their size shows little, and it's their changes between members that test them. The runs have a frozen core, and on our test molecules r²SCAN's 2p shifts of Al, Si, P and S were on average 6 to 7% larger than all-electron PySCF's, by up to 0.6 eV, and some metals' were off by as large a share or more. A small shift whose initial- and final-state parts nearly cancel can be off by a larger one. A member with unlike atoms of an element gives the sort that its note names. Unless the quantity names an element, that atom can be of another element from one member to the next, as the one that binds comes first. Outside metals each face has its own zero, its vacuum level, so a change of binding energy between faces includes that of their potentials, and spectra wouldn't show it as it stands. Members can differ in their site and coverage, and their own records have the known errors."], "members": [{"member": "bare Si(100), with buckled dimers (p(2×2))", "note": "1s of N, bonded to 3 Si of the surface; counted from free NF3's N bonded to 3 F", "r²SCAN": -11.81, "HSE06": -12.1, "PBEsol": -11.67}, {"member": "Si(100)-(2×1), with one Cl on each dimer atom", "note": "1s of N, bonded to 2 Si of the surface; counted from free NF3's N bonded to 3 F", "r²SCAN": -12.92, "HSE06": -13.22, "PBEsol": -12.7}, {"member": "Si(100)-(2×1), with one F on each dimer atom", "note": "1s of N, bonded to 3 Si of the surface; counted from free NF3's N bonded to 3 F", "r²SCAN": -10.18, "HSE06": -10.37, "PBEsol": -10.08}, {"member": "Si(100)-(2×1), with one H on each dimer atom", "note": "1s of N in FN, bonded to F, and to 2 Si of the surface; counted from free NF3's N bonded to 3 F; its own record has a doubt. Its energy was slow to settle, probably as electrons drifted into a level that the hole pulls down, so every functional's value may include some or all of that transfer.", "r²SCAN": -10.47, "HSE06": -10.48, "PBEsol": -10.34}, {"member": "Si(100)-(2×1), with one NH₂ and one H on each dimer, and every NH₂ on the same side of the row", "note": "1s of N, bonded to 3 Si of the surface; counted from free NF3's N bonded to 3 F", "r²SCAN": -12.89, "HSE06": -13.15, "PBEsol": -12.72}, {"member": "Si(100)-(2×1), with one OH and one H on each dimer, and every OH on the same side of the row", "note": "1s of N, bonded to 3 Si of the surface; counted from free NF3's N bonded to 3 F", "r²SCAN": -12.73, "HSE06": -13.0, "PBEsol": -12.53}], "agreement": {"margin": 0.1, "all methods": {"on_each_member's_sign": {"agree": 6, "disagree": 0}, "on_each_pair's_order": {"agree": 14, "disagree": 0, "too_close_to_tell": 1}}, "HSE06 against r²SCAN": {"on_each_member's_sign": {"agree": 6, "disagree": 0}, "on_each_pair's_order": {"agree": 14, "disagree": 0, "too_close_to_tell": 1}, "mean_difference": -0.22, "mean_absolute_difference_as_percent_of_the_mean_size": 1.9, "mean_absolute_difference_in_changes_between_members_as_percent_of_their_mean_size": 8.0}, "PBEsol against r²SCAN": {"on_each_member's_sign": {"agree": 6, "disagree": 0}, "on_each_pair's_order": {"agree": 14, "disagree": 0, "too_close_to_tell": 1}, "mean_difference": 0.16, "mean_absolute_difference_as_percent_of_the_mean_size": 1.4, "mean_absolute_difference_in_changes_between_members_as_percent_of_their_mean_size": 3.8}}}, {"quantity": "shift from the substrate's own line, of a surface atom that the species has changed, in eV", "methods_and_checks": ["Plane-wave PAW DFT in VASP 6.6.1, as the difference of total energies with and without a core hole, corrected on a surface for the hole's periodic images. Each functional takes the same structure, which r²SCAN+rVV10 in our DFT code relaxed, mostly from a learned potential's proposal. Each element's binding energies are tied to one measured line, so the functionals' agreement on their size shows little, and it's their changes between members that test them. The runs have a frozen core, and on our test molecules r²SCAN's 2p shifts of Al, Si, P and S were on average 6 to 7% larger than all-electron PySCF's, by up to 0.6 eV, and some metals' were off by as large a share or more. A small shift whose initial- and final-state parts nearly cancel can be off by a larger one. A member with unlike atoms of an element gives the sort that its note names. Unless the quantity names an element, that atom can be of another element from one member to the next, as the one that binds comes first. Outside metals each face has its own zero, its vacuum level, so a change of binding energy between faces includes that of their potentials, and spectra wouldn't show it as it stands. Members can differ in their site and coverage, and their own records have the known errors."], "members": [{"member": "bare Si(100), with buckled dimers (p(2×2))", "note": "2p3/2 of surface Si bonded to Si, and to 2 F and N of the species", "r²SCAN": 2.77, "HSE06": 2.75, "PBEsol": 2.47}, {"member": "Si(100)-(2×1), with one Cl on each dimer atom", "note": "2p3/2 of surface Si bonded to Cl and Si, and to 2 F of the species", "r²SCAN": 3.26, "HSE06": 3.22, "PBEsol": 2.94}, {"member": "Si(100)-(2×1), with one F on each dimer atom", "note": "2p3/2 of surface Si bonded to F, and to 2 F and N of the species", "r²SCAN": 4.2, "HSE06": 4.13, "PBEsol": 3.78}, {"member": "Si(100)-(2×1), with one H on each dimer atom", "note": "2p3/2 of surface Si bonded to Si, and to 2 F and N of the species", "r²SCAN": 3.07, "HSE06": 3.07, "PBEsol": 2.74}, {"member": "Si(100)-(2×1), with one NH₂ and one H on each dimer, and every NH₂ on the same side of the row", "note": "2p3/2 of surface Si bonded to N and Si, and to F and N of the species", "r²SCAN": 2.54, "HSE06": 2.48, "PBEsol": 2.28}, {"member": "Si(100)-(2×1), with one OH and one H on each dimer, and every OH on the same side of the row", "note": "2p3/2 of surface Si bonded to O and Si, and to 2 F and N of the species", "r²SCAN": 2.74, "HSE06": 2.67, "PBEsol": 2.43}], "agreement": {"margin": 0.1, "all methods": {"on_each_member's_sign": {"agree": 6, "disagree": 0}, "on_each_pair's_order": {"agree": 14, "disagree": 0, "too_close_to_tell": 1}}, "HSE06 against r²SCAN": {"on_each_member's_sign": {"agree": 6, "disagree": 0}, "on_each_pair's_order": {"agree": 14, "disagree": 0, "too_close_to_tell": 1}, "mean_difference": -0.0433, "mean_absolute_difference_as_percent_of_the_mean_size": 1.4, "mean_absolute_difference_in_changes_between_members_as_percent_of_their_mean_size": 5.1}, "PBEsol against r²SCAN": {"on_each_member's_sign": {"agree": 6, "disagree": 0}, "on_each_pair's_order": {"agree": 14, "disagree": 0, "too_close_to_tell": 1}, "mean_difference": -0.323, "mean_absolute_difference_as_percent_of_the_mean_size": 10.4, "mean_absolute_difference_in_changes_between_members_as_percent_of_their_mean_size": 8.9}}}]}